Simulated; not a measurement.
{"formula": "Ca3Mg2Zn9", "space_group": "Immm", "property": "plasma frequency and Fermi velocity", "method": {"name": "r²SCAN", "program": "The DFT code and BoltzTraP2 26.3.1", "known_error": "In our tests on 28 metals, its plasma frequencies missed the measured ones by 13% in the median and were mostly too high, most of all in the magnets Fe and FeSn, at 1.7 and 2.6 times the measured."}, "notes": ["BoltzTraP2 interpolated the bands from 2349 irreducible k-points. The sums over the Fermi surface are at 300 K, without spin–orbit coupling. The plasma frequency is Drude's, unscreened. All electrons are taken to have one mean free path λ, which isn't calculated. Correlations that make electrons heavier are left out."], "structure": {"cell": {"a": 4.493, "b": 8.779, "c": 13.632}, "sites": [["Ca", "2a", 0, 0, 0], ["Ca", "4i", 0, 0, 0.2887], ["Mg", "4h", 0, 0.1869, 0.5], ["Zn", "2d", 0.5, 0, 0.5], ["Zn", "8l", 0, 0.2874, 0.1372], ["Zn", "8l", 0, 0.3544, 0.3315]], "relaxed_in": "r²SCAN", "starting_structure": "a calculated one from the Alexandria database"}, "values": {"plasma_frequency_eV": 4.36, "rms_fermi_velocity_1e5_m_per_s": 6.15, "resistivity_times_mean_free_path_1e-16_ohm_m2": 17.1, "lowest_plasma_frequency_eV": 4.05, "highest_plasma_frequency_eV": 4.82, "resistivity_times_mean_free_path_along_best_axis_1e-16_ohm_m2": 14.2, "resistivity_times_mean_free_path_along_worst_axis_1e-16_ohm_m2": 19.6}, "ground_state": {"method": "r²SCAN", "program": "dft", "energy_above_hull_meV_per_atom": 6, "magnetic_order": "none"}, "notes_on_the_results": {"notes": ["The plasma frequency is 4.82 eV along a, 4.18 along b and 4.05 along c, with a root mean square of 4.36. On their own k-mesh, these sums have 0.37 states per eV and atom at the Fermi level.", "The resistivity times λ is 14.2 × 10⁻¹⁶ Ω m² along a, 18.6 along b and 19.6 along c, with a harmonic mean of 17.1."]}, "run_times": {"this_property": ["r²SCAN single point with band energies, 10 runs (14 atoms, 189 k-points): from 10 s (bands at 60 k-points) to 47 s (bands at 1,174 k-points) on 16 vCPUs (AMD EPYC), summing to 5.2 min.", "BoltzTraP2, band interpolation and Boltzmann transport, 5 runs (14 atoms, 9 bands): from 6 s (60 irreducible k-points) to 44 s (2,349 irreducible k-points) on 4 vCPUs (AMD EPYC), summing to 75 s.", "Together these used 88 vCPU-minutes."]}}